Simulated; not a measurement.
{"formula": "Li2Pt3B", "space_group": "P4_332", "property": "orbital make-up of the electronic states", "method": {"name": "r²SCAN, with Löwdin's projections of the states", "program": "our DFT code", "known_error": "In our tests on 61 crystals, our DFT code and VASP agreed within 0.05 eV on a centre and 1 point on a share nine times in ten, but another choice of orbitals often changes a share by 10 to 60% of itself, and typically moves a centre by 0.1 eV, or by 0.3 for an early metal's d and 0.7 for a metal's p."}, "notes": ["Our DFT code projects the states on free atoms' orbitals, made orthogonal by Löwdin's method, and our own script averages over energy, so counts and shares are approximate.", "A shell's centre is the mean energy of the middle 80% of its filled states, over all its element's atoms, and its marks are the means around their 10% and 90% points. Its count includes its share of the bonds, so a formally empty shell has one too.", "Energies are from the Fermi level, and states are counted down to −12 eV, or −17 for B 2p. A shell may have gaps between its marks, so its centre is a mean and needn't be a level. Weight in a distant band can pull a mark far out, and the centre too.", "Densities of states are of both spins, and are converged to about 5%, except beside narrow peaks and in dips. Those at the Fermi level are averaged over about 0.1 eV, so beside a steep edge they take in its tail.", "The rest of the states lies in shells that aren't named, such as most elements' outer s, or in no orbital, as between the atoms. Most metals' empty p shells aren't projected on, so their neighbours' counts and shares take in part of that weight.", "These states are calculated without spin–orbit coupling, which would split Pt 5d."], "structure": {"cell": {"a": 6.788}, "sites": [["Li", "8c", 0.4466, 0.4466, 0.4466], ["Pt", "12d", 0.125, 0.688, 0.562], ["B", "4a", 0.125, 0.125, 0.125]], "relaxed_in": "r²SCAN", "starting_structure": "a measured one from the Crystallography Open Database"}, "values": {"filled_shells": {"Pt 5d": {"electrons_per_atom": 9.0, "centre_eV": -3.17, "lower_mark_eV": -5.6, "upper_mark_eV": -1.1}, "B 2p": {"electrons_per_atom": 2.6, "centre_eV": -4.62, "lower_mark_eV": -7.2, "upper_mark_eV": -0.6}}, "states_at_the_fermi_level_per_eV_per_atom": 0.3, "mean_states_per_eV_per_atom_in_ranges_from_the_fermi_level": {"−1.5 to 0 eV": 0.63, "−0.3 to 0 eV": 0.41, "0 to 0.3 eV": 0.29, "0 to 1.5 eV": 0.23}, "shares_at_the_fermi_level_percent": {"Pt 5d": 50, "B 2p": 22, "the rest": 27}, "states_at_the_fermi_level_per_eV_per_atom_of_its_element": {"Pt 5d": 0.3, "B 2p": 0.4}}, "ground_state": {"method": "r²SCAN", "program": "our DFT code", "energy_above_hull_meV_per_atom": 0, "magnetic_order": "none"}, "notes_on_the_results": {"notes": ["Within 1.5 eV of the Fermi level the density of states, per eV and atom and averaged over about 0.1 eV, is highest (1.23) at −1.40 eV. Within 1.5 eV of the Fermi level it is lowest (0.12) at +0.65 eV."]}, "run_times": {"this_property": ["Our DFT code, r²SCAN single point with density of states (24 atoms, 6×6×6 k-mesh, 10×10×10 k-mesh for the density of states): 47 s on 16 vCPUs (AMD EPYC)."]}}